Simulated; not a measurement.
{"material": "amorphous SiO₂/largely crystalline HfO₂ with an oxide layer of 75% Ce and 25% Sr", "family": "dipole layers between amorphous silica and largely crystalline hafnia", "design": {"dopant": "Sr", "codopant": "Ce", "share": 75}, "added_cations_1e14_per_cm2": {"Ce": 5.44, "Sr": 1.81}, "method": "Learned potentials made this structure. NEP89 quenched the two films, and PET-MAD relaxed them, and then, with every mass set to 25 u, melted the middle of the stack at 5000 K, held it at 3200 K for 4.5 ps, cooled it to 1400 K in 9 ps and then to 100 K, and relaxed it. r²SCAN at 500 eV (PAW, Γ point, dipole correction) then relaxed it for up to 12 steps, towards 0.12 eV/Å. Atoms tagged 0 stayed where the potentials put them, and those tagged 2 moved as one body. The undoped stacks' and crystalline oxides' values were calculated beforehand in the DFT code, with the same PAW files. A threshold shift is the vacuum step of a blank, which is the same stack with a layer of HfO₂, less this stack's.", "check_against_measurements": "This method missed its check: for six elements, differences between mean shifts were 0.32 V off, where 0.25 was allowed and predicting no change gives 0.44. That supports a large change's direction, and not its size. The other quantities are unchecked. No measured shift was compared for Ce. Measured with Sr alone, in other stacks: the most negative of five caps of unknown dose (Kirsch et al., Applied Physics Letters, 2008), whose shifts were 0.25 to 0.6 V in size (Sivasubramani et al., VLSI Symposium 2007).", "limits": "There is no silicon channel, gate metal or fixed charge, and the layer was put at the interface by hand. The potentials have no explicit long-range electrostatics. PET-MAD's energies favour large dipoles more than r²SCAN's do, so it probably exaggerates differences between layers. The slab's free faces can set its gap. The melt's height is fixed by an assumed volume for each oxide, which the added thickness mostly repeats.", "note": "This is one small glass. Its step scatters from glass to glass by 0.6 to 1.2 V, depending on the layer, so only the mean of many is a prediction. A state's shares are as the DFT code divides it among the atoms, and another division would give other shares.", "zero_of_the_shifts": "The blank only adds HfO₂ to HfO₂, which should shift nothing, yet its vacuum step lies 0.26 ± 0.05 V from that of the stack with no layer, for an unknown cause. So the zero of these shifts is unsure by about that much, and those from the blank were mostly more negative than the measured ones.", "threshold_shift_of_all_cells_V": {"mean": -0.599, "standard_error": 0.063, "cells": 122, "mean_from_the_stack_with_no_layer": -0.347}, "r2SCAN": {"vacuum_step_hafnia_less_silica_eV": -0.4, "slab_gap_eV": 1.135, "highest_filled_state_shares": {"O": 0.95, "Si": 0.0, "Hf": 0.05, "Sr": 0.0, "Ce": 0.0}, "lowest_empty_state_shares": {"O": 0.03, "Si": 0.0, "Hf": 0.0, "Sr": 0.0, "Ce": 0.97}, "threshold_shift_V": -0.966, "largest_force_left_eV_per_angstrom": 0.415, "dopants": {"Ce": {"effective_coordination_number": 5.0, "oxygen_bond_angstrom": 2.244, "share_of_its_oxygens_on_Si": 0.58, "share_of_its_oxygens_on_Hf": 0.42}, "Sr": {"effective_coordination_number": 6.25, "oxygen_bond_angstrom": 2.63, "share_of_its_oxygens_on_Si": 0.38, "share_of_its_oxygens_on_Hf": 0.85}}, "Si_O_Si_bridges": 39, "oxygens_on_one_Si": 18, "O_O_bonds": 0}, "structure_from_the_learned_potentials": {"cell_angstrom": [10.5, 10.5, 30.0], "elements": "O O O O O Si Si O Si Si Si Si O O O O O O Si O O O Si O Si Si O Si Si O O O O O O Si O O O O Si O O O O Si Si Si O O O Si Si Si O O O O O O O Si O O O Si O O Si Si O O Hf O O O Hf Hf O O O O Hf O O Hf O O Hf O Hf O O O Hf O O O O O Hf Hf O O O O O O O Hf O O O O O O O Hf Hf Hf Hf O O O O O Hf O O Hf Hf O O Hf Hf O O Hf Hf O Hf Hf O O O Sr O Ce O Sr O Ce O O Ce O Ce O O O Ce O O O Ce O", "tags": "0001110111010010110000111011001110100011000101001010110000100111100011111221121121211121112222111222211222222112111211222111222222121121121112211111111111111111111111", "positions_angstrom": [[0.65, 7.372, 8.926], [7.923, 1.244, 9.155], [8.606, 9.774, 6.142], [1.175, 6.744, 12.77], [2.443, 10.014, 11.751], [8.339, 6.383, 10.058], [7.054, 9.508, 6.584], [3.551, 5.84, 13.538], [7.953, 2.846, 9.527], [5.875, 6.273, 11.75], [3.577, 5.791, 7.517], [4.939, 5.605, 14.324], [9.646, 9.429, 8.449], [1.666, 3.479, 5.59], [8.814, 7.939, 10.377], [0.365, 2.667, 7.688], [5.92, 7.866, 11.889], [4.68, 5.693, 10.829], [6.63, 6.561, 7.32], [2.725, 1.775, 7.211], [2.504, 6.864, 6.917], [7.392, 6.573, 8.764], [10.009, 4.892, 17.654], [0.661, 1.39, 11.574], [5.872, 1.75, 13.505], [6.426, 0.661, 8.892], [5.484, 0.828, 10.206], [5.195, 2.421, 10.626], [10.016, 9.482, 6.881], [9.395, 3.806, 5.817], [8.892, 3.024, 10.804], [9.611, 5.495, 10.377], [9.372, 1.185, 16.248], [0.58, 0.2, 6.698], [1.029, 0.607, 14.179], [1.262, 1.297, 7.701], [8.175, 3.65, 8.13], [7.003, 2.709, 5.89], [6.448, 3.253, 10.024], [3.886, 3.221, 10.083], [0.353, 3.848, 6.541], [1.536, 0.612, 9.13], [5.041, 6.431, 7.608], [9.841, 2.598, 13.547], [3.737, 4.37, 6.771], [1.729, 4.294, 15.66], [5.783, 1.675, 6.2], [3.136, 2.977, 6.206], [5.134, 2.416, 12.216], [4.432, 2.27, 5.473], [0.198, 4.608, 19.099], [7.929, 3.869, 6.543], [3.43, 4.777, 10.335], [1.387, 0.187, 10.735], [6.676, 9.743, 8.157], [6.801, 7.912, 6.415], [5.627, 1.62, 7.834], [6.175, 0.134, 5.758], [5.999, 5.422, 13.134], [0.434, 5.36, 7.158], [0.163, 8.031, 6.464], [10.169, 8.473, 9.613], [0.353, 9.375, 10.732], [0.003, 7.915, 15.148], [8.556, 4.204, 17.597], [0.928, 6.899, 7.371], [2.892, 5.455, 8.948], [7.207, 5.324, 6.433], [10.46, 1.192, 13.061], [2.111, 5.451, 12.946], [2.288, 4.752, 11.486], [0.242, 4.133, 16.37], [8.58, 10.496, 20.398], [1.547, 0.26, 22.514], [10.292, 8.365, 24.524], [8.604, 9.116, 18.418], [4.695, 2.463, 16.501], [3.295, 1.677, 22.998], [5.038, 4.462, 15.488], [10.466, 6.807, 20.922], [6.796, 0.307, 24.469], [10.024, 6.529, 17.334], [10.293, 6.925, 23.001], [6.686, 1.843, 16.551], [8.265, 6.873, 19.648], [1.534, 7.617, 16.492], [5.043, 8.04, 22.711], [2.83, 4.164, 20.415], [1.465, 0.396, 20.381], [7.528, 9.221, 15.739], [5.044, 9.513, 24.099], [8.555, 5.511, 22.515], [3.294, 0.308, 24.471], [8.541, 8.037, 22.713], [3.234, 2.798, 19.177], [6.847, 1.478, 20.89], [8.72, 5.036, 14.408], [6.79, 8.366, 24.527], [5.044, 2.791, 22.707], [6.795, 5.556, 24.47], [5.044, 4.263, 24.098], [1.541, 5.611, 20.429], [6.803, 9.362, 20.511], [10.297, 5.556, 24.474], [3.294, 5.558, 24.472], [3.295, 8.367, 24.525], [8.555, 0.26, 22.515], [1.546, 5.51, 22.515], [10.296, 0.305, 24.472], [10.006, 7.733, 19.192], [10.46, 9.478, 20.233], [8.544, 2.788, 22.712], [3.61, 7.685, 17.208], [5.989, 9.842, 18.157], [3.52, 0.71, 16.704], [1.543, 8.038, 22.714], [7.167, 2.662, 13.836], [4.873, 6.021, 17.111], [3.292, 6.928, 23.0], [6.792, 6.927, 23.001], [1.544, 9.513, 24.1], [4.909, 1.776, 18.729], [8.401, 1.185, 18.871], [3.311, 1.53, 20.84], [5.049, 0.264, 22.514], [10.296, 3.116, 24.522], [8.544, 9.512, 24.1], [6.792, 3.117, 24.524], [1.547, 2.788, 22.711], [1.546, 4.262, 24.1], [6.837, 7.979, 18.882], [3.296, 3.116, 24.524], [6.785, 6.737, 17.198], [5.288, 0.36, 20.123], [6.793, 1.678, 22.999], [10.251, 1.471, 20.89], [1.648, 1.584, 18.743], [8.548, 4.262, 24.099], [3.36, 7.925, 19.24], [8.345, 7.68, 13.355], [7.782, 0.21, 17.196], [10.296, 1.675, 22.998], [5.045, 5.513, 22.513], [1.097, 9.302, 17.534], [1.472, 4.401, 14.032], [4.84, 9.423, 15.519], [3.054, 6.894, 20.892], [1.481, 0.698, 16.475], [2.421, 8.8, 15.037], [8.504, 3.406, 20.039], [3.357, 9.749, 19.927], [8.487, 3.018, 15.534], [5.225, 6.93, 15.197], [2.532, 2.97, 16.124], [9.133, 4.442, 12.371], [5.098, 6.917, 19.108], [1.14, 8.86, 13.327], [9.463, 10.393, 12.91], [7.324, 5.777, 11.17], [6.277, 0.179, 13.267], [7.587, 9.27, 12.38], [4.306, 4.137, 17.878], [2.343, 5.689, 16.195], [1.56, 7.031, 18.798], [8.355, 7.274, 15.463], [4.763, 1.7, 14.661]]}, "structure_after_r2SCAN": {"cell_angstrom": [10.5, 10.5, 30.0], "elements": "O O O O O Si Si O Si Si Si Si O O O O O O Si O O O Si O Si Si O Si Si O O O O O O Si O O O O Si O O O O Si Si Si O O O Si Si Si O O O O O O O Si O O O Si O O Si Si O O Hf O O O Hf Hf O O O O Hf O O Hf O O Hf O Hf O O O Hf O O O O O Hf Hf O O O O O O O Hf O O O O O O O Hf Hf Hf Hf O O O O O Hf O O Hf Hf O O Hf Hf O O Hf Hf O Hf Hf O O O Sr O Ce O Sr O Ce O O Ce O Ce O O O Ce O O O Ce O", "tags": "0001110111010010110000111011001110100011000101001010110000100111100011111221121121211121112222111222211222222112111211222111222222121121121112211111111111111111111111", "positions_angstrom": [[0.65, 7.372, 8.926], [7.923, 1.244, 9.155], [8.606, 9.774, 6.142], [1.694, 7.014, 12.717], [2.504, 10.16, 11.714], [8.293, 6.45, 10.09], [7.054, 9.508, 6.584], [3.642, 5.355, 13.57], [7.984, 2.84, 9.52], [5.769, 6.491, 11.789], [3.577, 5.791, 7.517], [4.986, 5.674, 14.385], [9.646, 9.429, 8.449], [1.666, 3.479, 5.59], [8.842, 7.976, 10.371], [0.365, 2.667, 7.688], [5.778, 8.082, 11.896], [4.583, 5.793, 10.932], [6.63, 6.561, 7.32], [2.725, 1.775, 7.211], [2.504, 6.864, 6.917], [7.392, 6.573, 8.764], [10.014, 5.276, 17.697], [0.64, 1.458, 11.522], [5.896, 1.931, 13.523], [6.426, 0.661, 8.892], [5.501, 0.873, 10.213], [5.207, 2.47, 10.632], [10.016, 9.482, 6.881], [9.395, 3.806, 5.817], [8.927, 2.959, 10.797], [9.449, 5.456, 10.498], [9.53, 1.524, 16.234], [0.58, 0.2, 6.698], [0.956, 0.788, 14.107], [1.262, 1.297, 7.701], [8.175, 3.65, 8.13], [7.003, 2.709, 5.89], [6.51, 3.289, 10.099], [3.927, 3.294, 10.068], [0.353, 3.848, 6.541], [1.536, 0.612, 9.13], [5.041, 6.431, 7.608], [9.803, 2.792, 13.474], [3.737, 4.37, 6.771], [1.737, 4.589, 15.686], [5.783, 1.675, 6.2], [3.136, 2.977, 6.206], [5.097, 2.47, 12.215], [4.432, 2.27, 5.473], [0.102, 5.046, 19.18], [7.929, 3.869, 6.543], [3.395, 4.823, 10.368], [1.389, 0.256, 10.728], [6.676, 9.743, 8.157], [6.801, 7.912, 6.415], [5.627, 1.62, 7.834], [6.175, 0.134, 5.758], [6.087, 5.698, 13.2], [0.434, 5.36, 7.158], [0.163, 8.031, 6.464], [10.203, 8.499, 9.624], [0.396, 9.402, 10.744], [0.195, 7.916, 14.959], [8.546, 4.623, 17.56], [0.928, 6.899, 7.371], [2.892, 5.455, 8.948], [7.207, 5.324, 6.433], [10.397, 1.368, 12.993], [2.161, 5.489, 12.943], [2.216, 4.749, 11.482], [0.292, 4.444, 16.489], [8.451, 10.978, 20.362], [1.465, 0.748, 22.551], [10.209, 8.854, 24.561], [8.593, 9.614, 18.573], [4.78, 2.711, 16.568], [3.212, 2.165, 23.034], [5.302, 4.656, 15.61], [10.408, 7.307, 20.932], [6.714, 0.795, 24.506], [10.082, 6.891, 17.308], [10.21, 7.413, 23.037], [6.799, 2.148, 16.515], [8.271, 7.265, 19.441], [1.56, 7.913, 16.515], [4.961, 8.528, 22.747], [2.715, 4.573, 20.33], [1.338, 0.856, 20.424], [8.085, 9.39, 15.694], [4.962, 10.001, 24.136], [8.472, 6.0, 22.551], [3.211, 0.796, 24.507], [8.458, 8.526, 22.749], [3.166, 3.173, 19.145], [6.79, 1.941, 20.936], [8.661, 5.196, 14.469], [6.708, 8.854, 24.564], [4.961, 3.279, 22.744], [6.713, 6.044, 24.506], [4.962, 4.751, 24.134], [1.474, 6.052, 20.484], [6.535, 9.882, 20.259], [10.214, 6.045, 24.511], [3.212, 6.046, 24.509], [3.212, 8.856, 24.562], [8.473, 0.748, 22.551], [1.464, 5.998, 22.552], [10.214, 0.794, 24.509], [10.017, 8.198, 19.184], [10.407, 9.955, 20.264], [8.462, 3.277, 22.749], [3.56, 8.04, 17.244], [6.182, 9.955, 17.503], [3.528, 0.978, 16.711], [1.461, 8.526, 22.75], [7.183, 2.912, 13.689], [4.792, 6.329, 17.105], [3.21, 7.416, 23.036], [6.709, 7.415, 23.037], [1.462, 10.001, 24.136], [4.847, 2.048, 18.76], [8.303, 1.632, 18.825], [3.234, 1.99, 20.881], [4.966, 0.752, 22.551], [10.214, 3.604, 24.558], [8.462, 10.0, 24.136], [6.71, 3.605, 24.56], [1.464, 3.276, 22.747], [1.464, 4.75, 24.136], [6.805, 8.352, 18.682], [3.214, 3.604, 24.56], [6.7, 7.087, 17.039], [5.102, 0.864, 20.39], [6.711, 2.167, 23.035], [10.155, 1.956, 20.897], [1.62, 1.913, 18.708], [8.465, 4.75, 24.136], [3.372, 8.312, 19.295], [8.288, 7.853, 13.27], [7.909, 0.469, 17.14], [10.213, 2.163, 23.034], [4.963, 6.001, 22.55], [0.879, 9.566, 17.465], [1.286, 4.717, 14.1], [4.838, 9.664, 15.48], [3.022, 7.306, 20.936], [1.506, 0.944, 16.403], [2.396, 9.231, 15.146], [8.387, 3.881, 20.055], [3.309, 10.144, 19.97], [8.552, 3.32, 15.624], [4.902, 7.102, 15.136], [2.567, 3.256, 16.075], [8.608, 4.365, 12.369], [5.1, 7.294, 19.079], [1.27, 9.035, 13.311], [9.339, 10.626, 12.812], [7.176, 5.988, 11.151], [6.305, 0.349, 13.378], [7.559, 9.45, 12.327], [4.297, 4.428, 17.894], [2.42, 5.958, 16.232], [1.565, 7.427, 18.831], [8.519, 7.414, 15.389], [4.834, 1.967, 14.715]]}, "run_times": ["melt and quench of 2 cells with the learned potential PET-MAD, 64 runs (166 atoms): 2,033 to 5,588 s each on 4 vCPUs (AMD EPYC, Intel Xeon).", "r²SCAN relaxation, 128 runs (166 atoms): 487 to 14,001 s each on 16 vCPUs (AMD EPYC, Intel Xeon).", "HSE06 single point, 4 runs (166 atoms): 531 to 1,068 s each on 16 vCPUs (AMD EPYC, Intel Xeon)."]}